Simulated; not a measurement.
{"formula": "Nb6CoRu5", "space_group": "C2/m", "property": "Bader charges", "method": {"name": "r²SCAN, with Bader's analysis of the density", "program": "our DFT code", "known_error": "In our tests on over 100 crystals, our DFT code's and VASP's mean charges of an element differed by 0.01 e in the median, and by about 0.3 e at most, in perchlorates, where our DFT code's match a calculation with all the electrons."}, "notes": ["Sites are numbered by element in the order of the structure's list, and are given only where an element's atoms differ by 0.05 e or more.", "A Bader charge is not an oxidation state: in a salt it's usually smaller, and in an alloy it also counts how the atoms share the space.", "Our own script averages the atoms' charges, and gives any maximum of the density on a bond between two like atoms of a non-metal or metalloid to those atoms.", "Electrons between the atoms, as in an electride, count as an atom's unless the density has a maximum there.", "The remaining notes are on the crystal's structure and ground state.", "r²SCAN puts the magnetic metals Cr, Fe and Co too low in energy beside many of their compounds, so one that has been made can seem unstable, most of all where that element is among its competing phases.", "r²SCAN can give a metal moments that are too large, or that the real one lacks, and can choose the wrong order."], "caution": "The crystal's structure or ground state is in some doubt; see the notes after the results.", "values": {"mean_charges_e": {"Nb": 1.07, "Co": -0.63, "Ru": -1.15}, "charges_of_unlike_sites_e": {"Nb1": 0.95, "Nb2": 1.12, "Ru1": -1.24, "Ru2": -1.16, "Ru3": -1.1}, "mean_basin_volumes_Å3": {"Nb": 13.5, "Co": 14.1, "Ru": 18.4}}, "structure": {"cell": {"a": 13.84, "b": 6.123, "c": 4.52, "beta": 102.67}, "sites": [["Nb", "4g", 0, 0.2478, 0], ["Nb", "8j", 0.1604, 0.251, 0.6878], ["Co", "2c", 0, 0, 0.5], ["Ru", "2d", 0, 0.5, 0.5], ["Ru", "4i", 0.1715, 0, 0.2027], ["Ru", "4i", 0.3242, 0, 0.7961]], "relaxed_in": "r²SCAN", "starting_structure": "a calculated one from the Alexandria database"}, "ground_state": {"method": "r²SCAN", "program": "our DFT code", "energy_above_hull_meV_per_atom": 59, "magnetic_order": "ferromagnetic", "kind_of_order_is_decided_in_this_method": false}, "notes_on_the_results": {"notes": ["The remaining notes are on the crystal's structure and ground state.", "The magnetic order is undecided, since the lowest states are too close to rank with confidence."]}, "run_times": {"this_property": ["Our DFT code, r²SCAN single point with Bader charges (12 atoms, 576 k-points, spin-polarised): 87 s on 16 vCPUs (AMD EPYC)."]}}